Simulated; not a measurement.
{"formula": "La5Mo2O12", "space_group": "P1", "property": "orbital make-up of the electronic states", "method": {"name": "r²SCAN+U (U = 2.7 eV on Mo), with Löwdin's projections of the states", "program": "our DFT code", "known_error": "In our tests on eleven compounds of Cr to Ni, VASP's U, which acts on other orbitals than our DFT code's, gave the d states 1 to 9 points more of the valence edge, in one made the lowest empty state another band's, and moved the d states' centre up by up to 0.4 eV and the anion's p down by up to 0.6 in the five where those were compared, while another choice of orbitals often changes a share by 10 to 60% of itself."}, "notes": ["Our DFT code projects the states on free atoms' orbitals, made orthogonal by Löwdin's method, and our own script averages over energy, so counts and shares are approximate.", "A shell's centre is the mean energy of the middle 80% of its filled states, over all its element's atoms, and its marks are the means around their 10% and 90% points. Its count includes its share of the bonds, so a formally empty shell has one too.", "What a shell has below the lowest energy that is counted, as in the 2s bands of N, O and F, is left out, so its count can be short.", "Energies are from the valence-band top, and states are counted down to −12 eV. A shell may have gaps between its marks, so its centre is a mean and needn't be a level. Weight in a distant band can pull a mark far out, and the centre too.", "The U lowers the filled states of the shell that it acts on and raises the empty ones, so these figures depend on its size.", "The shares of the highest filled and the lowest empty state are means over any states that are degenerate with them. Those within 0.3 eV can differ, since a flatter band nearby can outweigh that state.", "The rest of the states lies in shells that aren't named, such as most elements' outer s, or in no orbital, as between the atoms. Most metals' empty p shells aren't projected on, so their neighbours' counts and shares take in part of that weight.", "The d shell of La is wide enough to take in part of the neighbours' states, so its weight in the filled states can be too high.", "The f shell of La is empty in the free atom, so its count is mixed in from other states, and its weight in the filled states depends much on the projection.", "r²SCAN puts the empty f levels of La too low, so their share of the lowest empty states can be too high.", "The remaining notes are on the crystal's structure and ground state.", "The gap in r²SCAN+U may be too narrow, but a U on Mo or W can also open a gap in a crystal that is really a metal.", "r²SCAN+U can choose the wrong magnetic order, or give one to a crystal that really has none.", "With a U, an order of the d orbitals can distort a crystal far more than it really does."], "caution": "The crystal's structure or ground state is in some doubt; see the notes after the results.", "structure": {"cell": {"a": 6.127, "b": 7.141, "c": 7.823, "alpha": 105.71, "beta": 90.06, "gamma": 115.33}, "sites": [["La", "1a", 0, 0, 0], ["La", "1a", 0.0043, 0.9998, 0.5273], ["La", "1a", 0.3819, 0.7656, 0.7167], ["La", "1a", 0.388, 0.7633, 0.1893], ["La", "1a", 0.6922, 0.3826, 0.8552], ["Mo", "1a", 0.4666, 0.3814, 0.359], ["Mo", "1a", 0.9382, 0.3821, 0.3531], ["O", "1a", 0.1005, 0.6964, 0.9384], ["O", "1a", 0.1214, 0.7045, 0.4385], ["O", "1a", 0.2001, 0.3802, 0.525], ["O", "1a", 0.2096, 0.3842, 0.1835], ["O", "1a", 0.2857, 0.0764, 0.2803], ["O", "1a", 0.2895, 0.0734, 0.7811], ["O", "1a", 0.5914, 0.6868, 0.4321], ["O", "1a", 0.5987, 0.6924, 0.9354], ["O", "1a", 0.6912, 0.3846, 0.541], ["O", "1a", 0.6982, 0.3781, 0.1764], ["O", "1a", 0.7858, 0.0676, 0.7757], ["O", "1a", 0.7995, 0.0592, 0.2827]], "relaxed_in": "r²SCAN+U (U = 2.7 eV on Mo)", "starting_structure": "a calculated one from the Alexandria database"}, "values": {"filled_shells": {"La 5d": {"electrons_per_atom": 1.1, "centre_eV": -3.36, "lower_mark_eV": -5.2, "upper_mark_eV": -2.1}, "La 4f": {"electrons_per_atom": 0.2, "centre_eV": -2.46, "lower_mark_eV": -4.1, "upper_mark_eV": -1.7}, "Mo 4d": {"electrons_per_atom": 3.6, "centre_eV": -4.33, "lower_mark_eV": -6.2, "upper_mark_eV": -0.5}, "O 2p": {"electrons_per_atom": 4.8, "centre_eV": -3.17, "lower_mark_eV": -5.3, "upper_mark_eV": -1.9}}, "shares_within_0.3_eV_of_the_valence_band_top_percent": {"Mo 4d": 49, "O 2p": 42, "La 5d": 4, "La 4f": 2, "the rest": 3}, "shares_within_0.3_eV_of_the_conduction_band_bottom_percent": {"Mo 4d": 62, "O 2p": 26, "La 5d": 6, "La 4f": 2, "the rest": 4}, "shares_of_the_highest_filled_state_percent": {"Mo 4d": 48, "O 2p": 44, "La 5d": 4, "La 4f": 2, "the rest": 3}, "shares_of_the_lowest_empty_state_percent": {"Mo 4d": 65, "O 2p": 24, "La 5d": 5, "La 4f": 3, "the rest": 3}}, "ground_state": {"method": "r²SCAN+U", "program": "our DFT code", "energy_above_hull_meV_per_atom": 0, "magnetic_order": "antiferromagnetic"}, "notes_on_the_results": {"notes": ["The remaining notes are on the crystal's structure and ground state.", "The crystal's structure is within 0.1 Å of space group C2.", "The crystal's relaxation began in space group C2/m with 19 atoms in the primitive cell, and didn't keep that symmetry.", "The electrons with a U may settle in several states, and this is the lowest that a search found in this cell.", "A U works against bonds between atoms of Mo or W, and favours moments in their place: in our tests with r²SCAN, it removed the pairs of MoO₂'s measured structure, and took the real La₂Mo₂O₇ from 9 to 67 meV per atom above the hull. Here such atoms have moments and lie near enough to bond, so those moments, the structure and any gap may be false, and the crystal may seem more stable than it is."]}, "run_times": {"this_property": ["Our DFT code, r²SCAN+U single point with density of states (38 atoms, 48 k-points, 320-point k-mesh for the density of states, spin-polarised): 7.8 min on 16 vCPUs (AMD EPYC)."]}}